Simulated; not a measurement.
{"title": "Selective deposition: binding and first reactions of SiMe₃(NMe₂) [(dimethylamino)trimethylsilane] on W(110), with half a layer of O in threefold hollows (2×1)", "notation": "A star marks what is bound to the surface. Me is methyl and NMe₂ is dimethylamido.", "series": [{"series": "Selective deposition: SiMe₃(NMe₂) [(dimethylamino)trimethylsilane] on each surface", "what_changes": "the surface"}, {"series": "Selective deposition: each inhibitor on W(110), with half a layer of O in threefold hollows (2×1)", "what_changes": "the inhibitor"}], "method": {"slab": "The slab was cut from the bulk crystal, with 4 atomic layers. The lowest 2 are held at the bulk's places. For this record DFT relaxed all but the 32 held atoms of the slab's 72 (W₆₄O₈), in a periodic cell of 10.95 by 10.95 Å at 109° (1.13 nm²) that is 27.5 Å high.", "dft": "Plane-wave PAW DFT, with a cutoff of 540 eV (around which the plane waves fade out), a 3×3 mesh of k-points centred on Γ, Gaussian smearing of 0.2 eV and a dipole correction. Each gas is one molecule in a box, at the same cutoff. Structures were converged on r²SCAN+rVV10's own forces, to 0.03 eV/Å unless a doubt says otherwise, by our optimiser, in which a learned potential only chooses the next point. Each energy is then a single point with a search for lower electronic states, magnetic ones included. The values in optB88-vdW, rev-vdW-DF2 and RPBE are such single points on r²SCAN+rVV10's structures, and not those methods' own minima or saddles. RPBE has no dispersion term, so can put a state that dispersion binds, as it does a large adsorbed molecule, far too high.", "search_for_poses": "Poses of the whole molecule were proposed by the learned potential PET-MAD-S 1.6.0 and another learned potential, from 240 starts and by brief heating. DFT relaxed 6 of the lowest. The bound state is the lowest that stayed whole, of those and of the reactions' own starts, and a lower one may exist.", "search_for_reactions": "The sorts of reaction were chosen by rule, from the molecule's groups and the face's sites. Each was searched with the potential PET-MAD (PET-MAD-S 1.6, learned from r²SCAN without spin), with D3(BJ) added, from many docked starts at a few sites of each kind and from the lowest poses, by climbing from half-made bonds and by driving them. DFT followed the likeliest paths of the likeliest sorts, going by their tops and by how firmly their products are held. A product is its own path's, and a lower one may lie at another site. A saddle has a negative curvature in DFT, and was followed down on both sides. No barrier was searched for between the gas, the bound state and a path's own start. A lower path, or another reaction altogether, may exist.", "warnings": "The optimiser's points go through the program's interface for dynamics, which can warn of a trajectory's energy whenever the search jumps to an unrelated structure. A real change of electronic state at a given structure shows against its single point, and is then listed as a doubt.", "states": "All of these are r²SCAN+rVV10's, unless a key names another method. An atom's number is its place in the cell, and a bonded neighbour is any atom within about 1.3 times the sum of the covalent radii, which at a saddle can be a mere contact. Energies count from the surface before the step, with any arriving gas far away. An imaginary wavenumber is from DFT's curvature along a direction that the optimiser's model gave, so its size is a lower limit. Where a molecule has no bound empty level, its LUMO is a state of its box. A d band's centre is taken from 10 eV below the Fermi level to 5 eV above. The dipole is the whole cell's, and is positive where its positive end is on top. Lists of vibrations hold the other atoms still, and so can give a smaller imaginary one. Positions are those of the molecule and the atoms that hold it, with the vacuum along +z."}, "known_errors": ["This method's transition states missed our check against measurements: r²SCAN+rVV10 put 18 of 19, mostly of small molecules on silicon and metals, lower against the gas than experiments do, and was off by 0.38 eV on average (76% of their mean size, or 3.7 decades in a rate at 250 °C), and rev-vdW-DF2 by 0.30 eV (59%). A second check judged r²SCAN+rVV10's mean errors by pass marks that we fixed beforehand. Its measurements are mostly of small molecules, and its desorptions mostly of weakly bound ones, near 200 K. The 55 free-energy barriers to desorption from metals were 22% off, mostly too high, which passes, but is no better than guessing one value for all (rev-vdW-DF2 was 30% off, mostly too low, and misses). Without Au and Ag r²SCAN+rVV10's error is 32%, which would miss. The 31 on bare oxides and graphite were 18% off, which passes (rev-vdW-DF2 was 29% off, and misses). The 20 prefactors of desorption were 1.5 decades off, mostly too high, which only just passes, but is no better than guessing one value for all. The 16 free-energy barriers to a first reaction on metals were 26% off, mostly too low, which misses (rev-vdW-DF2 was 26% off, mostly too low, and misses). The 14 free-energy barriers to a layer's decomposition on metals were 51% off, mostly too high, which misses, and is no better than guessing one value for all (rev-vdW-DF2 was 50% off, and misses). The worst was four times too high, in a perfect layer that left its fragments no free site, and 3 more layers gave no value. The 10 chances that a precursor reacts at a collision were 4.2 decades off, too high in 8, which misses, and is no better than guessing one value for all (rev-vdW-DF2 was 4.0 decades off, too high in 8, and misses). About half of those references are our estimates from the dose that saturates a face, whereas the calculation is for its best site. The 12 chances that H₂ or CH₄ reacts at a collision with a metal were 1.6 decades off, too high in 12, which passes (rev-vdW-DF2 was 1.0 decades off, too high in 10, and passes). The 43 full layers' densities were 27% off, which misses. On metals the outcome was right for 42 of 43 molecules that react on heating, and 18 of 27 that leave whole, which misses. Another 5 of its slowest cases hadn't ended. No rate was checked for a precursor of Mo, Ru or Hf, on a native oxide, or for any precursor on a layer.", "In r²SCAN+rVV10, 39 bound states moved by 0.02 eV on average (1% of the binding), and by 0.2 eV at most. The tops of 34 fastest reactions moved by 0.11 eV (11% of the barrier): four were lower by 0.1 to 0.5 eV, and three were higher, the worst by 0.8 and 1.2 eV. Once a slower reaction's top fell by 0.5 eV, which made it the fastest. Both searches share their potentials and their rules for sites, so they can miss the same path.", "Outside the rates, energies are electronic ones, extrapolated to no smearing, with no zero-point, thermal or entropy terms and no spin–orbit coupling. They hold for this slab and coverage, and the slab's size wasn't varied for this case.", "The face is one ideal slab, without steps, defects or impurities other than any that its description names, and it carries one such molecule in each cell.", "These are calculated steps on ideal slabs, and no forecast of whether or where a film grows, even where the methods agree. A rule that we built on such steps called 22 of 50 published cases of selective deposition rightly (44%), where always saying “no selectivity” gets 25."], "binding": {"value": {"quantity": "adsorption energy, which is negative where it binds. With its sign turned it's the barrier to desorption, if none lies in the way of adsorption", "eV": {"r²SCAN+rVV10": -0.85, "optB88-vdW": -0.89, "rev-vdW-DF2": -0.71, "RPBE": 0.49}, "agreement": "The slab's 3 methods with dispersion agree on the sign, and span 0.18 eV, or 21% of r²SCAN+rVV10's value. RPBE, without dispersion, has the opposite sign to r²SCAN+rVV10."}, "relaxed_poses_above_the_lowest_in_r²SCAN+rVV10_eV": "0.00, 0.02, 0.02, 0.02, 0.05, 0.05. These are the relaxations' own energies, before any search for a lower magnetic state.", "held_by": "no bond or hydrogen bond, going by distances", "shortest_distances_Å": {"its H to the face's W": 2.93}, "states": {"the surface alone": {"bonded_neighbours_Å": {"W54": "O66 2.05, O65 2.06, 10 W at 2.63 to 3.19", "W58": "O70 2.04, 10 W at 2.63 to 3.19"}, "bader_charges_e": {"W54": 0.65, "W58": 0.38}, "work_function_eV": 5.13, "d_band_centres_from_the_fermi_level_eV": {"W54": -0.48, "W58": -0.55}, "dipole_e_Å": 0.0}, "the free molecule": {"bonded_neighbours_Å": {"Si73": "N87 1.73, C74 1.87, C78 1.87, C82 1.88", "H76": "C74 1.09"}, "bader_charges_e": {"Si73": 3.02, "H76": 0.0}, "homo_lumo_gap_eV": {"r²SCAN+rVV10": 4.76}}, "the bound molecule": {"bonded_neighbours_Å": {"W54": "O66 2.05, O65 2.07, 10 W at 2.63 to 3.19", "W58": "O70 2.05, 10 W at 2.63 to 3.19", "Si73": "N87 1.77, C78 1.86, C74 1.87, C82 1.88", "H76": "C74 1.10"}, "bader_charges_e": {"W54": 0.64, "W58": 0.39, "Si73": 3.0, "H76": -0.02, "sum over the atoms from the gas": 0.07}, "work_function_eV": 4.48, "dipole_e_Å": 0.4}}, "vibrations": {"method": "r²SCAN+rVV10, harmonic, with imaginary wavenumbers written as negative", "moving_atoms": "C5H15NSi", "zero_point_energy_less_the_reactants_eV": 0.03, "wavenumbers_per_cm": [3134, 3111, 3108, 3102, 3101, 3093, 3091, 3065, 3063, 3022, 3015, 2980, 2963, 2947, 2919, 1507, 1487, 1478, 1469, 1459, 1453, 1451, 1445, 1441, 1434, 1426, 1423, 1276, 1267, 1263, 1251, 1158, 1155, 1106, 1065, 953, 855, 847, 843, 762, 749, 691, 683, 670, 663, 584, 391, 342, 331, 296, 263, 238, 227, 211, 200, 181, 172, 161, 143, 130, 85, 72, 62, 48, 35, 27]}, "positions_Å": "W54 5.49 7.72 12.71; W58 8.11 7.83 12.66; Si73 7.36 5.68 17.02; C74 7.42 7.39 16.28; H75 8.44 7.75 16.13; H76 6.91 7.41 15.31; H77 6.90 8.12 16.92; C78 5.65 4.94 16.92; H79 4.93 5.66 17.30; H80 5.57 4.04 17.53; H81 5.36 4.69 15.90; C82 7.85 5.79 18.83; H83 7.95 4.80 19.28; H84 7.08 6.33 19.39; H85 8.79 6.32 18.97; C86 9.90 4.93 16.52; N87 8.51 4.65 16.16; C88 8.26 3.22 16.22; H89 10.12 4.59 17.55; H90 10.10 6.00 16.46; H91 10.58 4.42 15.84; H92 7.24 2.98 15.90; H93 8.41 2.80 17.22; H94 8.95 2.69 15.55"}, "reactions": [{"sort": "scission of one of its C–H bonds on the face's metal atoms", "equation": "SiMe₃(NMe₂) → C₅H₁₄NSi* + H*, by C–H scission, on the face's metal atoms", "reacting_bonds": {"where_the_path's_search_began": "at a C bonded to three H and one N, with the molecule's H brought to a W atom bonded to two O and ten W, and its C to a W atom bonded to one O and ten W", "bonds_to_break": ["C86–H89"], "pairs_that_the_search_drew_together": ["H89–W53", "C86–W57"]}, "outcome": "One saddle was found on the path. The product has a lower form, which a learned potential found and DFT relaxed, and the way to it wasn't calculated. The reaction energy is that form's.", "doubts": ["Some of these results are doubtful; see the notes after them."], "values": [{"quantity": "barrier, from the bound molecule to the highest saddle", "eV": {"r²SCAN+rVV10": 0.39, "optB88-vdW": 0.38, "rev-vdW-DF2": 0.31, "RPBE": 0.33}, "agreement": "The slab's 3 methods with dispersion span 0.08 eV, or 21% of r²SCAN+rVV10's value."}, {"quantity": "energy of the highest saddle, from the reactants apart", "eV": {"r²SCAN+rVV10": -0.47, "optB88-vdW": -0.52, "rev-vdW-DF2": -0.4, "RPBE": 0.83}, "agreement": "The slab's 3 methods with dispersion agree on the sign, and span 0.12 eV, or 26% of r²SCAN+rVV10's value. RPBE, without dispersion, has the opposite sign to r²SCAN+rVV10."}, {"quantity": "reaction energy with all the products on the surface, from the reactants apart", "eV": {"r²SCAN+rVV10": -0.62, "optB88-vdW": -0.63, "rev-vdW-DF2": -0.52, "RPBE": 0.76}, "agreement": "The slab's 3 methods with dispersion agree on the sign, and span 0.11 eV, or 18% of r²SCAN+rVV10's value. RPBE, without dispersion, has the opposite sign to r²SCAN+rVV10."}], "states": [{"state": "the path's start", "is": "a minimum", "energy_eV": -0.77, "lengths_Å": {"C86–H89": 1.17, "H89–W53": 2.5, "C86–W57": 3.54}, "bonded_neighbours_Å": {"W53": "O65 2.04, O68 2.08, 10 W at 2.62 to 3.20", "W57": "O69 2.05, 10 W at 2.62 to 3.20", "C86": "H90 1.09, H91 1.10, H89 1.17, N87 1.40", "H89": "C86 1.17"}, "bader_charges_e": {"W53": 0.67, "W57": 0.41, "C86": 0.44, "H89": -0.1, "sum over the atoms from the gas": 0.14}, "work_function_eV": 4.33, "dipole_e_Å": 0.49}, {"state": "the saddle", "is": "a saddle", "energy_eV": -0.47, "lengths_Å": {"C86–H89": 2.06, "H89–W53": 1.99, "C86–W57": 3.49}, "imaginary_wavenumber_per_cm": 315, "bonded_neighbours_Å": {"W53": "H89 1.99, O65 2.04, O68 2.11, 10 W at 2.64 to 3.21", "W57": "H89 1.87, O69 2.08, 10 W at 2.64 to 3.20", "C86": "H90 1.08, H91 1.08, N87 1.30", "H89": "W57 1.87, W53 1.99"}, "bader_charges_e": {"W53": 0.74, "W57": 0.52, "C86": 0.63, "H89": -0.42, "sum over the atoms from the gas": 0.22}, "work_function_eV": 3.19, "dipole_e_Å": 1.2}, {"state": "the path's end", "is": "a minimum", "energy_eV": -0.49, "lengths_Å": {"C86–H89": 2.42, "H89–W53": 2.12, "C86–W57": 3.43}, "bonded_neighbours_Å": {"W53": "O65 2.04, O68 2.10, H89 2.12, 10 W at 2.65 to 3.23", "W57": "H89 1.86, O69 2.09, 10 W at 2.65 to 3.21", "C86": "H91 1.08, H90 1.08, N87 1.30", "H89": "W57 1.86, W58 2.05, W53 2.12"}, "bader_charges_e": {"W53": 0.72, "W57": 0.53, "C86": 0.62, "H89": -0.45, "sum over the atoms from the gas": 0.17}, "work_function_eV": 3.19, "dipole_e_Å": 1.2, "other_bonds_since_the_reactants": "W57–H89 and W58–H89 formed"}, {"state": "the settled product", "bonded_neighbours_Å": {"W53": "O65 2.04, O68 2.10, H89 2.08, 10 W at 2.66 to 3.22", "W57": "H89 1.86, O69 2.07, 10 W at 2.66 to 3.20", "C86": "H90 1.08, H91 1.09, N87 1.33", "H89": "W57 1.86, W53 2.08, W58 2.15"}, "bader_charges_e": {"W53": 0.73, "W57": 0.56, "C86": 0.5, "H89": -0.45}, "work_function_eV": 3.55, "dipole_e_Å": 0.98}], "vibrations_at_its_top": {"method": "r²SCAN+rVV10, harmonic, with imaginary wavenumbers written as negative", "moving_atoms": "C5H15NSi", "zero_point_energy_less_the_reactants_eV": -0.12, "wavenumbers_per_cm": [3235, 3128, 3127, 3116, 3114, 3107, 3102, 3099, 3097, 3080, 3030, 3025, 3019, 3003, 1576, 1491, 1469, 1455, 1452, 1444, 1442, 1433, 1431, 1426, 1417, 1375, 1282, 1274, 1271, 1262, 1136, 1104, 1040, 961, 937, 866, 858, 837, 773, 764, 731, 700, 690, 673, 656, 597, 413, 397, 319, 238, 225, 214, 195, 184, 167, 153, 150, 126, 92, 83, 75, 60, 29, 25, 16, -321]}, "positions_Å": {"the saddle": "W53 6.39 5.15 12.71; W57 9.02 5.22 12.69; Si73 8.91 7.11 17.32; C74 7.58 8.22 16.68; H75 6.58 7.91 16.99; H76 7.74 9.23 17.06; H77 7.59 8.30 15.59; C78 8.71 6.80 19.14; H79 8.82 7.74 19.69; H80 9.47 6.11 19.53; H81 7.73 6.39 19.37; C82 10.63 7.66 16.91; H83 11.39 7.02 17.37; H84 10.79 8.68 17.28; H85 10.79 7.68 15.83; C86 7.61 5.15 15.88; N87 8.68 5.48 16.55; C88 9.78 4.51 16.63; H89 7.78 5.84 13.95; H90 6.77 5.83 15.84; H91 7.45 4.13 15.55; H92 10.12 4.44 17.67; H93 10.60 4.83 16.00; H94 9.44 3.53 16.30", "the settled product": "W53 6.37 5.14 12.70; W57 9.03 5.24 12.68; W58 8.10 7.85 12.66; Si73 8.34 4.97 17.25; C74 6.54 4.83 16.81; H75 6.00 5.57 17.41; H76 6.32 5.05 15.76; H77 6.13 3.85 17.04; C78 8.57 4.56 19.05; H79 7.93 5.22 19.65; H80 9.60 4.71 19.40; H81 8.28 3.53 19.28; C82 9.09 6.61 16.85; H83 8.58 7.39 17.44; H84 9.01 6.87 15.80; H85 10.15 6.65 17.12; C86 8.71 2.78 15.55; N87 9.26 3.68 16.36; C88 10.69 3.61 16.65; H89 7.83 6.07 13.84; H90 7.63 2.76 15.46; H91 9.26 1.88 15.33; H92 11.21 4.44 16.17; H93 11.10 2.68 16.25; H94 10.84 3.65 17.72"}, "notes_on_the_results": {"doubts": ["Another proposed path, which might be lower, came to nothing in DFT. The path has a hump, at which no saddle was found."]}}, {"sort": "scission of its Si–NMe₂ bond", "equation": "SiMe₃(NMe₂) → SiMe₃* + NMe₂*", "reacting_bonds": {"where_the_path's_search_began": "with the molecule's Si brought to an O atom bonded to three W, and its N to a W atom bonded to two O and ten W", "bonds_to_break": ["Si73–N87"], "pairs_that_the_search_drew_together": ["Si73–O67", "N87–W63"]}, "outcome": "One saddle was found on the path.", "values": [{"quantity": "barrier, from the bound molecule to the highest saddle", "eV": {"r²SCAN+rVV10": 0.66, "optB88-vdW": 0.73, "rev-vdW-DF2": 0.69, "RPBE": 1.46}, "agreement": "The slab's 3 methods with dispersion span 0.07 eV, or 11% of r²SCAN+rVV10's value."}, {"quantity": "energy of the highest saddle, from the reactants apart", "eV": {"r²SCAN+rVV10": -0.2, "optB88-vdW": -0.16, "rev-vdW-DF2": -0.01, "RPBE": 1.95}, "agreement": "The slab's 3 methods with dispersion agree on the sign, and span 0.19 eV, or 95% of r²SCAN+rVV10's value. RPBE, without dispersion, has the opposite sign to r²SCAN+rVV10."}, {"quantity": "reaction energy with all the products on the surface, from the reactants apart", "eV": {"r²SCAN+rVV10": -1.52, "optB88-vdW": -1.4, "rev-vdW-DF2": -1.27, "RPBE": 0.64}, "agreement": "The slab's 3 methods with dispersion agree on the sign, and span 0.25 eV, or 16% of r²SCAN+rVV10's value. RPBE, without dispersion, has the opposite sign to r²SCAN+rVV10."}], "states": [{"state": "the saddle", "is": "a saddle", "energy_eV": -0.2, "lengths_Å": {"Si73–N87": 2.21, "Si73–O67": 1.89, "N87–W63": 3.44}, "imaginary_wavenumber_per_cm": 66, "bonded_neighbours_Å": {"W63": "O71 2.03, O70 2.08, 10 W at 2.61 to 3.21", "O67": "Si73 1.89, W55 2.09, W56 2.11, W51 2.18", "Si73": "C78 1.88, C82 1.89, C74 1.92, O67 1.89, N87 2.21", "N87": "C86 1.48, C88 1.48, Si73 2.21, W51 2.24"}, "bader_charges_e": {"W63": 0.67, "O67": -1.35, "Si73": 2.94, "N87": -1.23, "sum over the atoms from the gas": 0.25}, "work_function_eV": 4.4, "dipole_e_Å": 0.45, "other_bonds_since_the_reactants": "W51–N87 formed"}, {"state": "the path's end", "is": "a minimum", "energy_eV": -1.52, "lengths_Å": {"Si73–N87": 4.09, "Si73–O67": 1.72, "N87–W63": 2.22}, "bonded_neighbours_Å": {"W63": "O71 2.04, O70 2.12, N87 2.22, 10 W at 2.57 to 3.24", "O67": "Si73 1.72, W55 2.11, W56 2.20", "Si73": "O67 1.72, C82 1.86, C74 1.86, C78 1.87", "N87": "C88 1.47, C86 1.48, W51 2.16, W63 2.22"}, "bader_charges_e": {"W63": 0.93, "O67": -1.46, "Si73": 3.02, "N87": -1.18, "sum over the atoms from the gas": 0.37}, "work_function_eV": 3.93, "dipole_e_Å": 0.74, "other_bonds_since_the_reactants": "W51–N87 formed, and W51–O67 parted"}]}], "other_sorts_that_were_searched": [{"sort": "scission of one of its C–H bonds at the face's O", "equation": "SiMe₃(NMe₂) → C₅H₁₄NSi* + H*, by C–H scission, with the H going to the face's O", "outcome": "The potential ranked it behind those above, so DFT didn't follow it."}], "rates": {"about": "Rates are by transition-state theory, from each named method's energies on r²SCAN+rVV10's structures, with a value for each temperature. The spread is the range of the methods' logarithms. rev-vdW-DF2 and optB88-vdW are close kin, so their agreement shows little. Gases are ideal, with their translation, rigid rotation, symmetry number and spin. Calculated vibrations are r²SCAN+rVV10's harmonic ones, of the whole molecule and of the surface's light atoms that it engages. A small imaginary one counts as real, and any under 50 cm⁻¹ is raised to that. Estimated vibrations come from a rule of ours, which turns a gas's rigid motions into soft vibrations and is fitted to calculated ones, so their prefactors are only typical ones. On 919 calculated states, most of them outside that fit, it misses the free energy's thermal part by 12% on average (about 13-fold in a rate at 280 °C), and by far more with bulky ligands, so it's shifted to match a like calculated state where there is one. Every site is taken to cover 0.2 nm², to match the calculated one, to ignore its neighbours and to trap each molecule that strikes it while it's empty. Desorption follows from that by detailed balance. “At once” marks a constant over kT/h, about 10¹³ s⁻¹, where this theory fails and no spread is given. A reaction's rate is how fast an unreacted site is converted for good, if that were its only reaction. A product can fall back until its by-product leaves, or until a further step uses it up, which is assumed to take a second. Only the time that a site spends unreacted is counted, so a rate can exceed that step's. An H atom that splits off an arriving molecule on a metal is assumed not to return. The rate includes the wait for a molecule, so it can't exceed the collisions, and methods that all reach that limit may still differ on the barrier. Tunnelling, other conformers and a weakly bound molecule's free gliding are left out, so the spread isn't the whole error. These are single steps on an ideal face, and not rates of growth.", "celsius": [150, 250, 350, 450], "gas_pressure_Pa": 10, "log10_collisions_with_a_site_per_second": [4.4, 4.3, 4.3, 4.3], "the_whole_molecule": {"vibrations": "calculated", "entropy_of_adsorption_J_per_mol_K_at_250_C_and_1_bar": -186, "desorption": {"log10_prefactor_per_second_at_250_C": 17.8, "arrhenius_activation_energy_eV_at_250_C": {"r²SCAN+rVV10": 0.75, "rev-vdW-DF2": 0.6, "optB88-vdW": 0.79}, "log10_rate_constant_per_second": {"r²SCAN+rVV10": [8.9, 10.6, 11.7, 12.5], "rev-vdW-DF2": [10.6, 12.0, 12.9, "at once"], "optB88-vdW": [8.4, 10.2, 11.4, 12.3], "spread": [2.2, 1.8, 1.5, null]}}, "log10_share_of_sites_taken_if_it_did_not_react": {"r²SCAN+rVV10": [-4.5, -6.3, -7.5, -8.3], "rev-vdW-DF2": [-6.2, -7.7, -8.6, -9.3], "optB88-vdW": [-4.0, -5.9, -7.1, -8.0], "spread": [2.2, 1.8, 1.5, 1.3]}}, "reactions": [{"equation": "SiMe₃(NMe₂) → C₅H₁₄NSi* + H*, by C–H scission, on the face's metal atoms", "note": "By r²SCAN+rVV10 at 150 °C its H could return within a second, so its rate holds only if that H is carried off.", "vibrations": "calculated", "over_its_transition_state_from_the_bound_molecule": {"log10_prefactor_per_second_at_250_C": 13.6, "arrhenius_activation_energy_eV_at_250_C": {"r²SCAN+rVV10": 0.28, "rev-vdW-DF2": 0.2, "optB88-vdW": 0.27}, "log10_rate_constant_per_second": {"r²SCAN+rVV10": [10.2, 10.9, 11.3, 11.6], "rev-vdW-DF2": [11.2, 11.6, 11.9, 12.2], "optB88-vdW": [10.4, 11.0, 11.4, 11.7], "spread": [1.0, 0.7, 0.6, 0.6]}}, "log10_reverse_rate_constant_per_second": {"r²SCAN+rVV10": [11.2, 11.6, 11.8, 12.0], "rev-vdW-DF2": [11.6, 11.9, 12.1, 12.3], "optB88-vdW": [11.8, 12.0, 12.2, 12.4], "spread": [0.6, 0.4, 0.4, 0.4]}, "log10_chance_that_a_colliding_molecule_reacts_before_it_leaves": {"r²SCAN+rVV10": [0.0, -0.2, -0.6, -1.0], "rev-vdW-DF2": [-0.1, -0.6, -1.1, -1.5], "optB88-vdW": [0.0, -0.1, -0.3, -0.7], "spread": [0.1, 0.5, 0.8, 0.8]}, "log10_rate_per_site_per_second_if_it_were_the_only_reaction": {"r²SCAN+rVV10": [4.4, 4.1, 3.7, 3.3], "rev-vdW-DF2": [4.3, 3.8, 3.2, 2.8], "optB88-vdW": [4.4, 4.3, 3.9, 3.5], "spread": [0.1, 0.5, 0.7, 0.7]}}, {"equation": "SiMe₃(NMe₂) → SiMe₃* + NMe₂*", "vibrations": "calculated and estimated", "over_its_transition_state_from_the_bound_molecule": {"log10_prefactor_per_second_at_250_C": 10.3, "log10_rate_constant_per_second": {"r²SCAN+rVV10": [2.5, 4.0, 5.0, 5.7], "rev-vdW-DF2": [2.0, 3.6, 4.7, 5.5], "optB88-vdW": [1.6, 3.3, 4.4, 5.2], "spread": [0.9, 0.7, 0.6, 0.5]}}, "log10_rate_per_site_per_second_if_it_were_the_only_reaction": {"r²SCAN+rVV10": [-2.0, -2.3, -2.5, -3.0], "rev-vdW-DF2": [-4.2, -4.1, -4.0, -4.6], "optB88-vdW": [-2.4, -2.6, -2.8, -3.6], "spread": [2.2, 1.8, 1.5, 1.6]}}]}, "run_times": ["placing of the adsorbate's starts, by geometry alone: 4 s on 4 vCPUs (AMD EPYC).", "relaxations with a learned potential, and not DFT, 2 runs (94 atoms): 2 to 27 s each on one shared H100.", "anneals by molecular dynamics, and relaxations with a learned potential, and not DFT, 3 runs (94 atoms): 13 to 88 s each on one shared H100.", "search for poses with the learned potential PET-MAD-S 1.6.0 and D3 (94 atoms): 769 s on 16 vCPUs (Intel Xeon).", "r²SCAN+rVV10 relaxation, with the learned potential PET-MAD choosing the steps, 12 runs (72 to 94 atoms): 119 to 1,444 s each on 16 vCPUs (AMD EPYC, Intel Xeon).", "r²SCAN+rVV10 single point, with a search for lower electronic states, 13 runs (72 to 94 atoms): 653 to 2,126 s each on 16 vCPUs (AMD EPYC, Intel Xeon).", "r²SCAN+rVV10 relaxation of a molecule in the DFT code, with the learned potential PET-MAD choosing the steps (22 atoms): 37 s on 8 vCPUs (AMD EPYC).", "r²SCAN+rVV10 single point of a molecule in the DFT code, with a search for lower electronic states (22 atoms): 38 s on 8 vCPUs (AMD EPYC).", "search for the step's paths with the learned potential PET-MAD and D3(BJ), 3 runs (94 atoms): 2,018 to 3,363 s each on 16 vCPUs (AMD EPYC, Intel Xeon).", "r²SCAN+rVV10 search for saddles and their ends in the DFT code, with the learned potential PET-MAD choosing the steps, 2 runs (94 atoms): 2,759 to 9,592 s each on 32 vCPUs (AMD EPYC).", "rev-vdW-DF2 single point, with a search for lower electronic states, 3 runs (72 to 94 atoms): 310 to 1,272 s each on 16 vCPUs (AMD EPYC, Intel Xeon).", "optB88-vdW single point, with a search for lower electronic states, 3 runs (72 to 94 atoms): 802 to 1,443 s each on 16 vCPUs (AMD EPYC, Intel Xeon).", "RPBE single point, with a search for lower electronic states, 3 runs (72 to 94 atoms): 347 to 826 s each on 16 vCPUs (AMD EPYC, Intel Xeon).", "rev-vdW-DF2 single point of a molecule in the DFT code, with a search for lower electronic states (22 atoms): 22 s on 8 vCPUs (AMD EPYC).", "optB88-vdW single point of a molecule in the DFT code, with a search for lower electronic states (22 atoms): 22 s on 8 vCPUs (AMD EPYC).", "RPBE single point of a molecule in the DFT code, with a search for lower electronic states (22 atoms): 19 s on 8 vCPUs (AMD EPYC).", "rev-vdW-DF2 single points on 3 structures in the DFT code, with a search for lower electronic states, 2 runs (94 atoms): 1,316 to 2,457 s each on 16 vCPUs (AMD EPYC).", "optB88-vdW single points on 3 structures in the DFT code, with a search for lower electronic states, 2 runs (94 atoms): 3,390 to 3,445 s each on 16 vCPUs (Intel Xeon).", "RPBE single points on 3 structures in the DFT code, with a search for lower electronic states, 2 runs (94 atoms): 3,112 to 3,163 s each on 16 vCPUs (Intel Xeon).", "r²SCAN+rVV10 force constants by finite differences in the DFT code, 9 runs (72 to 94 atoms): 364 to 11,151 s each on 16 vCPUs (AMD EPYC, Intel Xeon).", "r²SCAN+rVV10 force constants by finite differences in the DFT code (22 atoms): 930 s on 8 vCPUs (AMD EPYC)."]}